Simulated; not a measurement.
{"formula": "RaLa2ZnO5", "space_group": "I4/mcm", "property": "spin–orbit splittings at the band edges", "method": {"name": "r²SCAN with spin–orbit coupling", "program": "dft", "known_error": "In our tests on 11 semiconductors with no atom heavier than tellurium, r²SCAN's split-off energies were typically 5% under the measured ones (in Carrier and Wei, arXiv:cond-mat/0403409), while its gaps are usually too narrow, and its spin splittings have had only one test against measurement (Sakano et al., arXiv:1205.3005)."}, "notes": ["The bands, and so the gap, were made self-consistent with spin–orbit coupling, with no atom moved.", "The crystal has an inversion, which with time reversal keeps every level twofold, so no band's spins are split.", "Coordinates of k are in the reciprocal axes of the conventional cell.", "The remaining notes are on the crystal's structure and ground state.", "Nearly all the compounds of Ra from which the hull is built are copies of like elements' compounds, so a missing competing phase is likelier than usual.", "The gap in r²SCAN is typically 20 to 30% too narrow, by our tests."], "values": {"r²SCAN_gap_without_the_coupling_eV": 3.6, "r²SCAN_gap_with_the_coupling_eV": 3.56, "valence_top_at": "Γ", "conduction_bottom_at": "zone-boundary point k = (0, 0, 1)", "valence_spin_splitting_meV": 0, "valence_spin_splitting_coefficient_α_eV_Å": 0, "conduction_spin_splitting_meV": 0, "conduction_spin_splitting_coefficient_α_eV_Å": 0}, "structure": {"cell": {"a": 6.946, "c": 11.699}, "sites": [["Ra", "4a", 0, 0, 0.25], ["La", "8h", 0.1755, 0.6755, 0], ["Zn", "4b", 0, 0.5, 0.25], ["O", "4c", 0, 0, 0], ["O", "16l", 0.1428, 0.6428, 0.3677]], "relaxed_in": "r²SCAN", "starting_structure": "a guess, made by putting other elements into another crystal's structure, with its cell estimated from like compounds, by learned potentials and a fit to DFT's volumes"}, "ground_state": {"method": "r²SCAN", "program": "dft", "energy_above_hull_meV_per_atom": 0, "magnetic_order": "none"}, "notes_on_the_results": {"notes": ["Without the coupling, neither edge is a threefold level that lies clear of the other bands, so no split-off energy is given."]}, "run_times": {"this_property": ["r²SCAN+SOC single point with band energies (18 atoms, 32 k-points, with a search for the band edges over many further k-points): 5.2 min on 16 vCPUs (Intel Xeon)."]}}